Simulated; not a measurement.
{"formula": "Ca2Pt7Si12", "space_group": "P-3", "property": "relaxed structure and formation energy", "method": {"name": "r²SCAN", "program": "dft", "known_error": "On alloys and other crystals with few anions or none in our tests, it missed measured formation enthalpies by 0.05 eV per atom and volumes by 1.5% on average. Its competing phases and elements may have used any of our builds. Put on one zero, their energies agreed within 0.13 meV per atom in nine of ten, but about one magnetic run in fifty ended in another state."}, "notes": ["A learned potential took the relaxation's first steps, and DFT finished it. No distortion of lower symmetry was looked for, except any that an order of spins or orbitals brings, so the crystal may be unstable against one.", "The values with spin–orbit coupling rest on a further run, with no atom moved. All the others leave it out.", "The hull is built from a list of measured and predicted phases of these elements, in the same method. Most of those were relaxed by a learned potential and then loosely by DFT, which in a few left the potential's cell as it was.", "In our tests the cohesive energies of 22 transition metals missed by 0.4 eV per atom on average, and a compound carries its elements' errors in proportion.", "The states at the Fermi level are averaged over about 0.1 eV.", "A label such as Pt1 counts that element's sites, in the structure's order.", "The formation energy is relative to fcc Ca, fcc Pt and diamond Si.", "Our list of phases has no other structure of this formula, so none was compared."], "values": {"formation_energy_eV_per_atom": -0.564, "energy_above_hull_meV_per_atom": 118, "cohesive_energy_eV_per_atom": 5.32, "band_gap_eV": 0.0, "states_at_fermi_level_per_eV_per_atom": 0.26, "unenhanced_sommerfeld_coefficient_mJ_per_K2_per_mol_of_atoms": 0.62, "density_g_per_cm3": 8.68, "volume_Å3_per_atom": 16.25, "magnetic_order": "none", "formation_energy_with_spin_orbit_eV_per_atom": -0.561, "band_gap_with_spin_orbit_eV": 0.0, "states_at_fermi_level_with_spin_orbit_per_eV_per_atom": 0.25, "dimensions_of_bonding": 3, "is_polar": false, "nearest_neighbours_Å": {"Pt–Si": 2.43, "Ca–Si": 3.08}, "neighbours": {"Ca": "9 Si (3 at 3.08, 3 at 3.23 and 3 at 3.47 Å) and 6 Pt (3 at 3.12 and 3 at 3.24 Å) [3 more Si at 3.61 Å]", "Pt1": "6 Si at 2.47 Å", "Pt2": "7 Si at 2.43 to 2.63 Å and 2 Ca at 3.12 and 3.24 Å", "Si1": "4 Pt (2 at 2.46, 1 at 2.52 and 1 at 2.63 Å), 5 Si at 2.73 to 3.03 Å and 2 Ca at 3.08 and 3.23 Å [1 more Ca at 3.61 Å]", "Si2": "4 Pt at 2.43 to 2.57 Å, 7 Si at 2.73 to 3.20 Å and 1 Ca at 3.47 Å"}, "shortest_distances_of_other_pairs_Å": {"Pt–Pt": 3.79, "Ca–Ca": 3.93}, "lowest_mixture_of_other_formulas": [{"formula": "Ca2Pt3Si5", "space_group": "Ibam", "share_of_atoms": 0.476, "formation_energy_eV_per_atom": -0.881, "structure_is_from": "the Materials Project"}, {"formula": "PtSi", "space_group": "Pnma", "share_of_atoms": 0.381, "formation_energy_eV_per_atom": -0.69, "structure_is_from": "the Materials Project"}, {"formula": "Si", "share_of_atoms": 0.143}], "energy_above_that_mixture_meV_per_atom": 118}, "structure": {"cell": {"a": 10.014, "c": 3.929}, "sites": [["Ca", "2d", "1/3", "2/3", 0.2324], ["Pt", "1a", 0, 0, 0], ["Pt", "6g", 0.1039, 0.401, 0.7073], ["Si", "6g", 0.0693, 0.6269, 0.7639], ["Si", "6g", 0.1206, 0.8541, 0.2183]], "relaxed_in": "r²SCAN", "before_relaxation": {"source": "a calculated one from the Alexandria database", "space_group": "P-3", "cell": {"a": 10.098, "c": 3.932}, "sites": [["Ca", "2d", "1/3", "2/3", 0.2344], ["Pt", "1a", 0, 0, 0], ["Pt", "6g", 0.1039, 0.401, 0.7154], ["Si", "6g", 0.0702, 0.6271, 0.762], ["Si", "6g", 0.1205, 0.8557, 0.2272]]}}, "notes_on_the_results": {"notes": ["No lower state came from starting with parallel spins."]}, "run_times": {"relaxation_and_ground_state": ["The learned potential PET-MAD, first guess at the structure, which DFT may not use (21 atoms): 13 s on 4 vCPUs (AMD EPYC).", "r²SCAN single point, 2 runs (21 atoms): 32 s (96 k-points, light settings) and 33 s (36 k-points, spin-polarised) on 4 vCPUs (Intel Xeon).", "r²SCAN single point, 3 runs (21 atoms): from 6 s (96 k-points, spin-polarised, light settings) to 21 s (325 k-points) on 16 vCPUs, summing to 47 s.", "r²SCAN relaxation, 2 runs (21 atoms): 23 s (144 k-points, 7 steps) and 30 s (325 k-points, 4 steps) on 16 vCPUs (Intel Xeon).", "r²SCAN single point with band energies (21 atoms, 144 k-points, bands at 116 k-points): 27 s on 16 vCPUs (Intel Xeon).", "r²SCAN single point with density of states (21 atoms, 81 k-points, 648-point k-mesh for the density of states): 23 s on 16 vCPUs (Intel Xeon).", "r²SCAN+SOC single point with density of states (21 atoms, 81 k-points, 648-point k-mesh for the density of states): 1.7 min on 16 vCPUs (Intel Xeon).", "Together these used 72 vCPU-minutes."]}}